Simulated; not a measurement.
{"formula": "BaSn3S4", "space_group": "Cmcm", "property": "band gap under pressure", "method": {"name": "r²SCAN+rVV10, from cells of slightly less and more volume with the shape and atoms relaxed, at 0 K", "program": "dft", "known_error": "In our tests of r²SCAN on nine mostly stiff crystals without moments, the gap's dE/d ln V was on average 1.0 eV from the measured one and its dE/dP 7 meV per GPa, though a soft crystal's error per GPa can be many times that."}, "notes": ["The slopes leave out spin–orbit coupling, which can change them."], "caution": "Some of these results are doubtful; see the notes after them.", "structure": {"cell": {"a": 9.304, "b": 8.167, "c": 11.804}, "sites": [["Ba", "4c", 0, 0.1873, 0.25], ["Sn", "4c", 0, 0.7292, 0.25], ["Sn", "8e", 0.2989, 0, 0], ["S", "8f", 0, 0.2778, 0.5061], ["S", "8g", 0.1969, 0.5101, 0.25]], "relaxed_in": "r²SCAN+rVV10", "starting_structure": "a calculated one from the Open Quantum Materials Database"}, "values": {"gap_slope_with_pressure_meV_per_GPa": -158, "gap_slope_with_log_volume_eV": 4.72, "least_direct_gap_slope_with_log_volume_eV": 4.72, "hydrostatic_bulk_modulus_GPa": 29.8}, "ground_state": {"method": "r²SCAN+rVV10", "program": "dft", "energy_above_hull_meV_per_atom": 60, "band_gap_eV": 0.25, "band_gap_with_spin_orbit_eV": 0.29, "magnetic_order": "none"}, "notes_on_the_results": {"notes": ["With 1% less and more volume (steps of 0.01 in ln V), and the shape and atoms relaxed, the pressure changes by +0.31 and −0.29 GPa, which is a bulk modulus of 29.8 GPa. Each 1% of volume changes a by 0.30%, b by 0.49% and c by 0.21%.", "The r²SCAN+rVV10 gap changes by −48 meV when squeezed and by +47 meV when stretched, so dE/d ln V is 4.72 eV and dE/dP is −158.4 meV per GPa.", "The gap stays direct, so the least direct gap has nearly the same slope.", "A small strain leads to a lower energy, so the structure may be unstable, and these results are for it with its symmetry kept.", "The remaining notes are on the crystal's structure and ground state.", "Another structure of this formula, one from the Materials Project in space group Pm, lies 17 meV per atom below the crystal.", "In r²SCAN+rVV10, a gap as narrow as this crystal's is often half the real one, or less."]}, "run_times": {"this_property": ["r²SCAN+rVV10 relaxation in a fixed cell, 8 runs (16 atoms, 96 k-points): from 10 s (1 step) to 23 s (5 steps) on 16 vCPUs, summing to 2.1 min.", "r²SCAN+rVV10 single point with band energies, 3 runs (16 atoms, bands at 70 k-points): from 14 s (48 k-points) to 20 s (75 k-points) on 16 vCPUs (AMD EPYC), summing to 49 s.", "Together these used 46 vCPU-minutes."]}}